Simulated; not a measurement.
{"subject": "Diffusion of one Cr adatom at an A step (with a square microfacet) of Zn(0001)", "series": ["Adatoms at an A step (with a square microfacet) of Zn(0001), in which the adatom changes", "Cr adatoms at an A step (with a square microfacet) of metals' close-packed faces, in which the substrate's metal changes"], "substrate": "The cell has Zn₁₀₈ and one adatom, in 7.78 × 18.63 Å at 90°, and is 25.7 Å high. It was cut from the hcp crystal (a = 2.594 Å in r²SCAN+rVV10, and r²SCAN+rVV10's c/a of 1.881), with close-packed rows along x, and its lowest 54 atoms are held. The slab is the vicinal (1 0 -1 8) face, whose straight steps have no kinks and lie only four or five rows apart. The clean slab was relaxed in each semilocal method, also from one random shake, which found nothing lower by over 0.02 eV. No other reconstruction was tried, whatever the real face does.", "method": {"r²SCAN+rVV10": "Plane-wave PAW in the DFT code, with a cutoff of 510 eV (the middle of a smooth one), 4 × 2 k-points shifted off Γ, Gaussian smearing of 0.15 eV extrapolated to zero, and a dipole correction. Spin is collinear, with a free moment. Each site and saddle is converged to 0.03 eV/Å on DFT's own forces, and each saddle's DFT curvature along its path is negative or nearly zero, unless a doubt says otherwise. Forces had an SCF tolerance of 1e-6 eV an atom, which is looser than the default. Each energy had the default, and the program's search for lower electronic states.", "PBEsol": "Converged in the same way at its own lattice constant (+0.1%), with a cutoff of 420 eV. Its points began at r²SCAN+rVV10's, and it had no search of its own for other sites or paths.", "RPBE": "Converged in the same way at its own lattice constant (+3.2%), with a cutoff of 420 eV. Its points began at r²SCAN+rVV10's, and it had no search of its own for other sites or paths.", "search": "The learned potential PET-OMat-S v1.0.0, corrected to this case's 10 r²SCAN+rVV10 points, proposed the structures. From 18 unlike places it found 1 site and traced 0 paths between sites. Exchange with the surface's atoms isn't covered. Every energy here is DFT's, but which sites a saddle joins, and the stability of each point in other directions, rest on that corrected potential.", "left_out": "The energies have no zero-point or thermal part, and no spin–orbit coupling. The cell is neutral, and the surface has no defects but those named."}, "known_errors": ["Against 5 measured barriers along steps, r²SCAN+rVV10's median error is 35% (0.27 eV), and against 10 measured Ehrlich–Schwoebel barriers it is 0.15 eV (120% of their mean size), with 0.68 eV the worst. PBEsol's are 39% and 136%, and RPBE's 30% and 98%. Always guessing the median measured value would err by 18% and 0.05 eV (44%), so both miss our marks. It was noticed afterwards that one measured descent probably counts from a trap at the step's brink. Counted so, r²SCAN+rVV10's median error falls to 0.10 eV (85%), which still misses. Real steps have kinks, at which descent can be easier. On flat faces, mostly of metals, r²SCAN+rVV10's barriers have a median error of 26% against 87 measurements, which misses our mark of 20%.", "Against 26 measured adsorption energies of metal atoms, nearly all on metals, r²SCAN+rVV10's median error is 26% (0.53 eV; always guessing the measured median gives 15%), and it binds too strongly in 21. That misses our mark of 10%.", "A harder search from other starts, begun on another potential, was made for 7 random cases of this sort (1 slower one had not ended, and may do worse). It changed none of 27 barriers by over 0.03 eV, and 1 more had a value in only one of the searches. Rearranged structures are only met by chance, and it met one over 0.1 eV below the usual search's lowest in none of those cases.", "In 4 random cases at steps, one more layer with a finer k-mesh and more vacuum changed barriers by a mean of 0.02 eV (4% of their mean size) and at most 0.05 eV, and adsorption energies by a mean of 0.01 eV (1% or less of their mean size) and at most 0.01 eV. It changed one case's Ehrlich–Schwoebel barriers by more, from +0.09 to -0.06 eV by a hop, and from -0.07 to -0.16 by exchange. Wider terraces weren't tried. "], "meanings": "An adsorption energy is from the clean slab and the free atom, and is negative where the atom binds. The terrace's hop runs along the step, between the first and second rows behind the edge's own. A barrier for descending counts from the lowest site at the brink, or from the terrace's if the brink has none. An Ehrlich–Schwoebel barrier is the descent's saddle less that of the terrace's hop. In an exchange the adatom takes the place of an atom of the edge, and pushes it out to the step's foot. Exchange on the terrace and along the foot isn't covered, though on some (100) faces it is the terrace's easier move.", "energies_eV": {"adsorption energy in the rearranged structure": {"r²SCAN+rVV10": -2.634, "PBEsol": -3.082, "RPBE": -2.334}}, "not_found": ["r²SCAN+rVV10 has no barrier for hopping on the terrace, as its search found no stable site or no path for that.", "r²SCAN+rVV10 has no barrier for hopping along the step's foot, as its search found no stable site or no path for that.", "r²SCAN+rVV10 has no barrier for descending by a hop, as its search found no stable site or no path for that."], "agreement_between_methods": ["They agree on the sign of each energy that more than one of them gives."], "sites_and_saddles_in_r²SCAN+rVV10": {"rearranged structure": {"nearest_neighbours_A": "2 Zn at 2.59, 2 Zn at 2.60, 2 Zn at 2.63, 2 Zn at 2.80, 1 Zn at 2.85", "distance_beyond_the_edge's_row_A": -4.36, "height_over_the_edge's_row_A": 0.36, "most_displaced_atom_of_the_slab": "Zn, by 2.60 Å, with its neighbours 1 Zn at 2.53, 1 Zn at 2.54, 1 Zn at 2.55, 1 Zn at 2.57, 1 Cr at 2.59, 2 Zn at 2.70, 1 Zn at 2.72, 1 Zn at 2.74, 1 Zn at 2.80 Å", "adatom's_Bader_charge_e": 0.57, "adatom's_Hirshfeld_moment_muB": 3.86, "cell's_moment_muB": 4.18, "change_in_the_work_function_eV": -0.02, "atoms_around_the_adatom_A": "Cr 0.00 0.00 0.00; Zn -1.35 -2.09 -0.70; Zn 1.35 -2.10 -0.70; Zn -1.31 2.15 0.64; Zn 1.31 2.15 0.64; Zn 2.63 0.02 0.01; Zn -2.63 0.02 0.01; Zn 1.31 -0.04 -2.48; Zn -1.31 -0.04 -2.48; Zn 0.00 2.15 -1.86; Zn 0.00 -3.50 0.95; Zn 0.00 -2.20 -3.15; Zn 2.59 2.17 -1.94; Zn -2.59 2.17 -1.95"}}, "clean_surface": {"work_function_eV": {"r²SCAN+rVV10": 4.3, "PBEsol": 4.27, "RPBE": 3.96}}, "free_atom": {"moment_muB": {"r²SCAN+rVV10": 6.0, "PBEsol": 6.0, "RPBE": 6.0}}, "run_times": ["r²SCAN+rVV10 relaxation of a bulk metal in the DFT code (2 atoms): 10 s on 8 vCPUs (AMD EPYC).", "r²SCAN+rVV10 relaxation of a clean slab (108 atoms): 30 s on one H100.", "search for sites and paths on the learned potential PET-OMat-S v1.0.0 (109 atoms): 192 s on 8 vCPUs (Intel Xeon).", "r²SCAN+rVV10 single points that steer the search in the DFT code, 4 runs (109 atoms): 13 to 24 s each on one H100.", "search for sites and paths on the learned potential PET-OMat-S v1.0.0, corrected to the DFT points so far, 3 runs (109 atoms): 45 to 168 s each on 8 vCPUs (AMD EPYC, Intel Xeon).", "r²SCAN+rVV10 points that settle a minimum, and its search for lower states, in the DFT code (109 atoms): 53 s on one H100.", "r²SCAN+rVV10 single point of a clean slab, with the search for lower states, in the DFT code (108 atoms): 27 s on one H100.", "r²SCAN+rVV10 states of a free atom in the DFT code (1 atoms): 31 s on 8 vCPUs (AMD EPYC).", "PBEsol relaxation of a bulk metal in the DFT code (2 atoms): 8 s on 8 vCPUs (AMD EPYC).", "PBEsol relaxation of a clean slab, 2 runs (108 atoms): 9 to 20 s each on one H100.", "PBEsol single point of a clean slab, with the search for lower states, in the DFT code (108 atoms): 20 s on one H100.", "PBEsol states of a free atom in the DFT code (1 atoms): 10 s on 8 vCPUs (AMD EPYC).", "PBEsol points that settle a minimum, and its search for lower states, in the DFT code (109 atoms): 34 s on one H100.", "RPBE relaxation of a bulk metal in the DFT code (2 atoms): 8 s on 8 vCPUs (AMD EPYC).", "RPBE relaxation of a clean slab, 2 runs (108 atoms): 11 to 21 s each on one H100.", "RPBE single point of a clean slab, with the search for lower states, in the DFT code (108 atoms): 20 s on one H100.", "RPBE states of a free atom in the DFT code (1 atoms): 10 s on 8 vCPUs (AMD EPYC).", "RPBE points that settle a minimum, and its search for lower states, in the DFT code (109 atoms): 41 s on one H100."]}